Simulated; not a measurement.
{"formula": "Mg3Ni2Ga", "space_group": "Fd-3m", "property": "optical response and colour of a metal", "method": {"name": "r²SCAN", "program": "dft", "known_error": "In our tests on 21 metals, its reflectance near 633 nm missed the measured one by 4 percentage points in the median, but by 19 to 28 in copper, TiN and AuAl₂, and in an earlier test by 38 in VN."}, "notes": ["The spectrum is that of independent particles, without local fields or spin–orbit coupling. The free electrons' damping isn't calculated, but taken as 0.1 eV. The transitions between bands are smeared by 0.1 eV, and their lifetimes, which would smooth peaks and dips, are left out.", "A reflectance is a flat surface's at normal incidence, and the colour is that of its mirror reflection in daylight. They and ε are means over polarisations. The film is free-standing and has that mean ε, and the sunlight is AM1.5G. The sphere is far smaller than the wavelength, and a value for a range is a mean over photon energy. The dip is the lowest clear local minimum from 390 to 750 nm, and its place is only rough.", "The lowest plasmon is taken as the first energy at which ε₁ rises through zero with an ε₂ under 2, or under 5 if that zero is sharp. The strongest peak of energy loss can lie far higher. Over 8 eV ε₁ often grazes zero, so the plasmon can be many eV wide, and another zero could have counted. Its energy hasn't been tested against measurement."], "structure": {"origin_choice": 2, "cell": {"a": 11.414}, "sites": [["Mg", "48f", 0.4293, 0.125, 0.125], ["Ni", "32e", 0.2057, 0.2057, 0.2057], ["Ga", "16c", 0, 0, 0]], "relaxed_in": "r²SCAN", "starting_structure": "a measured one from the Crystallography Open Database"}, "values": {"unscreened_plasma_energy_of_free_electrons_eV": 4.26, "lowest_plasmon_eV": 13.65, "interband_onset_eV": null, "reflectance_percent": {"450 nm": 55, "550 nm": 68, "633 nm": 69, "650 nm": 69}, "permittivity_at_633_nm": {"ε1": -14, "ε2": 28}, "dip_in_reflectance": {"wavelength_nm": 440, "reflectance_percent": 55}, "interband_ε2": {"0.5 eV": 72, "0.75 eV": 27, "1 eV": 23, "1.25 eV": 29, "1.5 eV": 31, "2 eV": 26, "3 eV": 15, "5 eV": 4.1}, "plasmonic_quality_−ε1/ε2_at_633_nm": 0.49, "colour_CIELAB": {"L*": 86, "a*": -3, "b*": 9, "C*": 9}, "sunlight_absorbed_by_an_opaque_piece_percent": 35, "daylight_through_a_10_nm_film_percent": 20, "absorption_of_a_small_sphere_in_water_um2_per_um3": {"400 to 700 nm": 14, "700 to 1350 nm": 4.5}, "mean_interband_ε2_from_800_to_2500_nm": 31}, "ground_state": {"method": "r²SCAN", "program": "dft", "energy_above_hull_meV_per_atom": 0, "magnetic_order": "none"}, "notes_on_the_results": {"notes": ["The DFT code found the electrons' ground state again for the spectrum, with its own PAW datasets, at the structure that an earlier build had relaxed. The spectrum's ε₁ includes, at each photon energy, the part from the empty bands above those that are summed, and from the atoms' cores where their datasets allow that.", "The mean ε₁ first rises through zero at 1.35 eV, but with an ε₂ of 28 that is too damped to count as a plasmon. The lowest zero that is sharp, or has little loss, is the plasmon at 13.65 eV.", "Up to 8 eV, the mean ε₂ of the transitions between bands has a local peak of 38 at 1.7 eV. It is already over 1 at 0.3 eV, the lowest energy that is looked at, so no onset is given. A clear window, in which it stays under 1 just above the plasmon, is looked for only where the plasmon lies under 5 eV.", "The absorption of a small sphere of it in water has no strong, clear peak between 0.5 and 5 eV, but rises to 132 μm² per μm³ by 5 eV. The sphere's plasmon needs ε₁ near −3.5 and a small ε₂."]}, "run_times": {"this_property": ["r²SCAN single point with independent-particle optics (24 atoms, 6×6×6 k-mesh, 156 empty bands, k·p interpolation between the k-points): 58 s on 16 vCPUs (Intel Xeon)."]}}